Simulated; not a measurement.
{"formula": "CsAg3Se2", "space_group": "C2/m", "property": "surface energy and band edges", "of": {"face": "(2 0 -1)", "termination": "Ag, with AgSe at 1.21 Å beneath it as cut"}, "method": {"name": "r²SCAN+rVV10 on a slab, with HSE06 for the band edges that are marked so", "program": "dft", "known_error": "In our tests on ten faces, ionisation energies were on average 0.4 eV off in HSE06 and 0.8 in r²SCAN, and up to 1.1 and 1.7 too low (MgO), and seven faces' affinities 0.3 and 0.4 eV off on average, and up to 0.9 and 1.2; the surface energy is untested."}, "notes": ["The band edges are the crystal's own, and leave out the face's states in the gap.", "The cut breaks 4.7 Ag–Se (2.60 Å) and 4.7 Cs–Se (3.73 Å) bonds per nm², besides 14.1 Ag–Ag (3.02 to 3.16 Å) contacts, for the two new faces together.", "The slab is bare and stoichiometric. A learned potential (PET-OMat) chose its cut and starting positions, from which r²SCAN+rVV10 relaxed it, with its middle held. A reconstruction may have been missed.", "The remaining notes are on the crystal's structure and ground state.", "r²SCAN+rVV10 puts Cu's and Ag's filled d levels too high, so such a compound's gap is typically 0.6 to 1.1 eV too narrow, and can close."], "structure": {"cell": {"a": 16.583, "b": 4.377, "c": 9.137, "beta": 112.23}, "sites": [["Cs", "4i", 0.138, 0, 0.0459], ["Ag", "4i", 0.0573, 0, 0.4051], ["Ag", "4i", 0.3112, 0, 0.5573], ["Ag", "4i", 0.4128, 0, 0.3638], ["Se", "4i", 0.1948, 0, 0.6879], ["Se", "4i", 0.4767, 0, 0.776]], "relaxed_in": "r²SCAN+rVV10", "starting_structure": "a measured one from the Crystallography Open Database", "slab": {"atoms": 36, "thickness_A": 21.6, "surface_cell": {"a": 4.38, "b": 9.99, "gamma": 77.3}}}, "values": {"surface_energy_J_per_m2": 0.48, "ionisation_energy_eV": 4.35, "electron_affinity_eV": 3.87, "ionisation_energy_hse06_eV": 4.61, "electron_affinity_hse06_eV": 3.64, "gap_at_face_eV": 0.1, "filled_surface_states_above_valence_top_eV": 0.38, "tensile_surface_stress_averaged_over_directions_N_per_m": -0.6, "outer_atoms_move_out_from_slab_middle_A": {"Ag": -0.61}}, "ground_state": {"method": "r²SCAN+rVV10", "program": "dft", "energy_above_hull_meV_per_atom": 0, "magnetic_order": "none"}, "run_times": {"this_property": ["The learned potential PET-OMat, first guess at the structure, which DFT may not use (12 atoms): 11 s on 4 vCPUs (Intel Xeon).", "The learned potential PET-OMat, screening and relaxations of candidate slabs, 4 runs (at most 128 atoms): from 40 s (1 face) to 9.7 min (16 faces) on 16 vCPUs, summing to 14 min.", "r²SCAN+rVV10 relaxation in a fixed cell, 6 runs (cell with vacuum): from 28 s (24 atoms, 18 k-points, 5 steps) to 2.2 min (96 atoms, 6 k-points, 6 steps) on 16 vCPUs (AMD EPYC), summing to 5.6 min.", "r²SCAN+rVV10 single point, 10 runs: from 11 s (12 atoms, 128 k-points) to 1.9 min (96 atoms, 8 k-points, cell with vacuum) on 16 vCPUs, summing to 6.0 min.", "r²SCAN+rVV10 single point, 2 runs (24 atoms, 8 k-points, cell with vacuum): 34 to 53 s each on 4 vCPUs (AMD EPYC).", "r²SCAN+rVV10 single point with band energies, 3 runs (cell with vacuum): from 57 s (36 atoms, 21 k-points, bands at 24 k-points) to 5.9 min (96 atoms, 8 k-points, bands at 14 k-points) on 16 vCPUs (AMD EPYC), summing to 8.1 min.", "r²SCAN+rVV10 single point with band energies, 2 runs (12 atoms, bands at 1 k-point): 9 s (60 k-points) and 11 s (80 k-points) on 4 vCPUs (AMD EPYC).", "HSE06 single point with band energies (12 atoms, 60 k-points, bands at 1 k-point): 33 s on 16 vCPUs (AMD EPYC).", "HSE06 single point (12 atoms, 60 k-points): 3.4 min on 16 vCPUs (Intel Xeon).", "HSE06 single point, 3 runs (cell with vacuum): from 70 s (24 atoms, 8 k-points) to 6.2 min (60 atoms, 4 k-points) on 16 vCPUs (AMD EPYC), summing to 9.1 min.", "Together these used 13 vCPU-hours.", "These runs were for 3 cuts of its faces together."]}}